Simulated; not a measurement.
{"material": "amorphous TaYO₄ on 4H-SiC", "family": "amorphous insulators on GaN and silicon carbide", "design": {"channel": "4H-SiC", "host": "Y", "guest": "Ta", "share": 0.5, "nitrogen": 0}, "what": "one periodic stack of amorphous TaYO₄ and 4H-SiC(0001), with two interfaces", "formula": "Ta15Y15C120H24O72Si120", "method": "Quenched from the melt with the learned potential PET-MAD, and partly relaxed in r²SCAN with the channel's inner planes held. The barriers use this stack's line-up, HSE06 edges for the channel, and dielectric-dependent PBE0 edges for the vibrating glass. The channel is two mirrored halves, whose backs are capped with hydrogen and face each other across a gap.", "check_against_measurements": {"summary": "Barriers for holes were compared with 18 photoemission values from three groups, mostly of simple oxides on GaN. A change of insulator within one group's values was 0.63 eV off, against 1.03 eV for predicting no change, but among the metal oxides alone it was hardly better than predicting no change. Barriers for electrons failed the same check (1.6 eV off, no better than no change), and oxynitrides, the interface's own dipole and the other properties are unchecked.", "properties": {"barrier for holes": {"bar": "missed, with an error in a change of 0.63 eV, where 0.5 was allowed and predicting no change gives 1.03", "least_change_taken_as_resolved": "0.65 eV"}}, "failed": {"barrier for electrons": "an error in a change of 1.63 eV, against a bar of 0.50 and 1.60 for predicting no change"}}, "known_limit": "Against 12 measured cases on GaN and SiC, ten of this method's conduction edges were within about 0.8 eV, as often high as low. MgO's was about 3 eV too low, and that of an oxide of Al and Ti 1.5 eV too high. So a change in the barrier for electrons between insulators was no better than predicting none.", "caveats": ["By our own rule, a cell is partly crystallised if its cations' strongest Bragg peak is over half a perfect crystal's. Glassy ones have 0.15 to 0.4 of it, and some lie between.", "The hybrid's gaps of these glasses can miss those of real films by about 2 eV either way. Silica's is 9.9 eV against a measured 8.9 (Afanas'ev and Stesmans, 2000), and MgO's barriers on GaN are 2.3 eV for holes and 0.1 for electrons, against a measured 1.2 and 2.8 (Supardan and colleagues, 2019)."], "quench_ps": 13.8, "partly_crystallised": false, "strongest_bragg_peak_of_the_cations": 0.265, "barriers_ev": {"electrons": -0.073, "holes": 2.863}, "r2scan_gap_at_one_k_point_ev": 1.874, "largest_force_left_ev_angstrom": 0.27, "structure_from_learned_potential": {"lattice_angstrom": [[9.228, 5.328, 0.0], [-9.228, 5.328, 0.0], [0.0, 0.0, 44.375]], "sites_fractional": [["Si", 0.007, 0.5019, 0.6177], ["Si", 0.1672, 0.8335, 0.6176], ["Si", 0.0091, 0.0069, 0.6185], ["Si", 0.1738, 0.3349, 0.6162], ["Si", 0.3372, 0.672, 0.6171], ["Si", 0.3398, 0.17, 0.615], ["Si", 0.5016, 0.5045, 0.6174], ["Si", 0.6747, 0.8362, 0.6168], ["Si", 0.5097, 0.0029, 0.6204], ["Si", 0.6694, 0.337, 0.6195], ["Si", 0.8351, 0.6672, 0.6182], ["Si", 0.8403, 0.1733, 0.6186], ["C", 0.1695, 0.6694, 0.6031], ["C", 0.3387, 0.9994, 0.6048], ["C", 0.172, 0.169, 0.6021], ["C", 0.3357, 0.5044, 0.6031], ["C", 0.5054, 0.8369, 0.6036], ["C", 0.5058, 0.3384, 0.6031], ["C", 0.6707, 0.6676, 0.6028], ["C", 0.8413, 0.007, 0.6042], ["C", 0.6714, 0.1707, 0.6049], ["C", 0.838, 0.5012, 0.6046], ["C", 0.0019, 0.836, 0.6041], ["C", 0.0057, 0.3358, 0.6033], ["Si", 0.1668, 0.667, 0.5607], ["Si", 0.3346, 0.9992, 0.5614], ["Si", 0.1669, 0.1668, 0.5603], ["Si", 0.3338, 0.5009, 0.5607], ["Si", 0.5008, 0.8343, 0.5612], ["Si", 0.5016, 0.3346, 0.5608], ["Si", 0.6673, 0.6665, 0.5608], ["Si", 0.8349, 0.0016, 0.5613], ["Si", 0.6672, 0.1671, 0.5617], ["Si", 0.8338, 0.4999, 0.5615], ["Si", 0.9999, 0.8338, 0.5612], ["Si", 0.0005, 0.3335, 0.5608], ["C", 0.1667, 0.5, 0.5468], ["C", 0.3333, 0.8333, 0.5468], ["C", 0.1667, 1.0, 0.5468], ["C", 0.3333, 0.3333, 0.5468], ["C", 0.5, 0.6667, 0.5468], ["C", 0.5, 0.1667, 0.5468], ["C", 0.6667, 0.5, 0.5468], ["C", 0.8333, 0.8333, 0.5468], ["C", 0.6667, 1.0, 0.5468], ["C", 0.8333, 0.3333, 0.5468], ["C", 0.0, 0.6667, 0.5468], ["C", 0.0, 0.1667, 0.5468], ["Si", 0.1667, 0.5, 0.5041], ["Si", 0.3333, 0.8333, 0.5041], ["Si", 0.1667, 1.0, 0.5041], ["Si", 0.3333, 0.3333, 0.5041], ["Si", 0.5, 0.6667, 0.5041], ["Si", 0.5, 0.1667, 0.5041], ["Si", 0.6667, 0.5, 0.5041], ["Si", 0.8333, 0.8333, 0.5041], ["Si", 0.6667, 1.0, 0.5041], ["Si", 0.8333, 0.3333, 0.5041], ["Si", 0.0, 0.6667, 0.5041], ["Si", 0.0, 0.1667, 0.5041], ["C", 0.1667, 0.6667, 0.4899], ["C", 0.3333, 0.0, 0.4899], ["C", 0.1667, 0.1667, 0.4899], ["C", 0.3333, 0.5, 0.4899], ["C", 0.5, 0.8333, 0.4899], ["C", 0.5, 0.3333, 0.4899], ["C", 0.6667, 0.6667, 0.4899], ["C", 0.8333, 0.0, 0.4899], ["C", 0.6667, 0.1667, 0.4899], ["C", 0.8333, 0.5, 0.4899], ["C", 0.0, 0.8333, 0.4899], ["C", 0.0, 0.3333, 0.4899], ["Si", 0.1667, 0.6667, 0.4473], ["Si", 0.3333, 0.0, 0.4473], ["Si", 0.1667, 0.1667, 0.4473], ["Si", 0.3333, 0.5, 0.4473], ["Si", 0.5, 0.8333, 0.4473], ["Si", 0.5, 0.3333, 0.4473], ["Si", 0.6667, 0.6667, 0.4473], ["Si", 0.8333, 0.0, 0.4473], ["Si", 0.6667, 0.1667, 0.4473], ["Si", 0.8333, 0.5, 0.4473], ["Si", 0.0, 0.8333, 0.4473], ["Si", 0.0, 0.3333, 0.4473], ["C", 1.0, 0.5, 0.4333], ["C", 0.1667, 0.8333, 0.4333], ["C", 0.0, 0.0, 0.4333], ["C", 0.1667, 0.3333, 0.4333], ["C", 0.3333, 0.6667, 0.4333], ["C", 0.3333, 0.1667, 0.4333], ["C", 0.5, 0.5, 0.4333], ["C", 0.6667, 0.8333, 0.4333], ["C", 0.5, 1.0, 0.4333], ["C", 0.6667, 0.3333, 0.4333], ["C", 0.8333, 0.6667, 0.4333], ["C", 0.8333, 0.1667, 0.4333], ["Si", 1.0, 0.5, 0.3906], ["Si", 0.1667, 0.8333, 0.3906], ["Si", 0.0, 0.0, 0.3906], ["Si", 0.1667, 0.3333, 0.3906], ["Si", 0.3333, 0.6667, 0.3906], ["Si", 0.3333, 0.1667, 0.3906], ["Si", 0.5, 0.5, 0.3906], ["Si", 0.6667, 0.8333, 0.3906], ["Si", 0.5, 1.0, 0.3906], ["Si", 0.6667, 0.3333, 0.3906], ["Si", 0.8333, 0.6667, 0.3906], ["Si", 0.8333, 0.1667, 0.3906], ["C", 0.1667, 0.6667, 0.3764], ["C", 0.3333, 0.0, 0.3764], ["C", 0.1667, 0.1667, 0.3764], ["C", 0.3333, 0.5, 0.3764], ["C", 0.5, 0.8333, 0.3764], ["C", 0.5, 0.3333, 0.3764], ["C", 0.6667, 0.6667, 0.3764], ["C", 0.8333, 0.0, 0.3764], ["C", 0.6667, 0.1667, 0.3764], ["C", 0.8333, 0.5, 0.3764], ["C", 0.0, 0.8333, 0.3764], ["C", 0.0, 0.3333, 0.3764], ["H", 0.1667, 0.6667, 0.3523], ["H", 0.3333, 0.0, 0.3523], ["H", 0.1667, 0.1667, 0.3523], ["H", 0.3333, 0.5, 0.3523], ["H", 0.5, 0.8333, 0.3523], ["H", 0.5, 0.3333, 0.3523], ["H", 0.6667, 0.6667, 0.3523], ["H", 0.8333, 0.0, 0.3523], ["H", 0.6667, 0.1667, 0.3523], ["H", 0.8333, 0.5, 0.3523], ["H", 0.0, 0.8333, 0.3523], ["H", 0.0, 0.3333, 0.3523], ["Si", 0.9915, 0.4976, 0.0022], ["Si", 0.1601, 0.8342, 0.0013], ["Si", 0.9986, 0.0038, 0.9984], ["Si", 0.16, 0.3378, 0.9986], ["Si", 0.3244, 0.6645, 0.9986], ["Si", 0.3332, 0.171, 0.002], ["Si", 0.4933, 0.4995, 0.9973], ["Si", 0.6684, 0.8376, 0.9985], ["Si", 0.4978, 0.0009, 0.0007], ["Si", 0.6615, 0.3336, 0.9992], ["Si", 0.8299, 0.6693, 0.9995], ["Si", 0.8292, 0.1675, 0.9994], ["C", 0.1618, 0.6673, 0.0139], ["C", 0.3305, 0.0004, 0.0145], ["C", 0.1648, 0.1716, 0.0132], ["C", 0.3281, 0.5017, 0.0131], ["C", 0.4957, 0.8315, 0.0124], ["C", 0.4981, 0.3368, 0.0143], ["C", 0.6616, 0.6674, 0.0127], ["C", 0.8319, 0.0018, 0.014], ["C", 0.6625, 0.1669, 0.0139], ["C", 0.8277, 0.5008, 0.0146], ["C", 0.9966, 0.8363, 0.0141], ["C", 0.9956, 0.3332, 0.0147], ["Si", 0.1662, 0.6668, 0.0569], ["Si", 0.3331, 0.0002, 0.0571], ["Si", 0.1661, 0.168, 0.0563], ["Si", 0.3326, 0.5003, 0.0561], ["Si", 0.4994, 0.8325, 0.0561], ["Si", 0.5002, 0.3347, 0.0566], ["Si", 0.6655, 0.6667, 0.0558], ["Si", 0.8332, 0.0, 0.0563], ["Si", 0.6661, 0.1668, 0.0565], ["Si", 0.8319, 0.4999, 0.0568], ["Si", 0.9991, 0.834, 0.0566], ["Si", 0.9994, 0.3328, 0.0569], ["C", 0.1667, 0.5, 0.0708], ["C", 0.3333, 0.8333, 0.0708], ["C", 0.1667, 1.0, 0.0708], ["C", 0.3333, 0.3333, 0.0708], ["C", 0.5, 0.6667, 0.0708], ["C", 0.5, 0.1667, 0.0708], ["C", 0.6667, 0.5, 0.0708], ["C", 0.8333, 0.8333, 0.0708], ["C", 0.6667, 1.0, 0.0708], ["C", 0.8333, 0.3333, 0.0708], ["C", 0.0, 0.6667, 0.0708], ["C", 0.0, 0.1667, 0.0708], ["Si", 0.1667, 0.5, 0.1135], ["Si", 0.3333, 0.8333, 0.1135], ["Si", 0.1667, 1.0, 0.1135], ["Si", 0.3333, 0.3333, 0.1135], ["Si", 0.5, 0.6667, 0.1135], ["Si", 0.5, 0.1667, 0.1135], ["Si", 0.6667, 0.5, 0.1135], ["Si", 0.8333, 0.8333, 0.1135], ["Si", 0.6667, 1.0, 0.1135], ["Si", 0.8333, 0.3333, 0.1135], ["Si", 0.0, 0.6667, 0.1135], ["Si", 0.0, 0.1667, 0.1135], ["C", 0.1667, 0.6667, 0.1277], ["C", 0.3333, 0.0, 0.1277], ["C", 0.1667, 0.1667, 0.1277], ["C", 0.3333, 0.5, 0.1277], ["C", 0.5, 0.8333, 0.1277], ["C", 0.5, 0.3333, 0.1277], ["C", 0.6667, 0.6667, 0.1277], ["C", 0.8333, 0.0, 0.1277], ["C", 0.6667, 0.1667, 0.1277], ["C", 0.8333, 0.5, 0.1277], ["C", 0.0, 0.8333, 0.1277], ["C", 0.0, 0.3333, 0.1277], ["Si", 0.1667, 0.6667, 0.1702], ["Si", 0.3333, 0.0, 0.1702], ["Si", 0.1667, 0.1667, 0.1702], ["Si", 0.3333, 0.5, 0.1702], ["Si", 0.5, 0.8333, 0.1702], ["Si", 0.5, 0.3333, 0.1702], ["Si", 0.6667, 0.6667, 0.1702], ["Si", 0.8333, 0.0, 0.1702], ["Si", 0.6667, 0.1667, 0.1702], ["Si", 0.8333, 0.5, 0.1702], ["Si", 0.0, 0.8333, 0.1702], ["Si", 0.0, 0.3333, 0.1702], ["C", 1.0, 0.5, 0.1843], ["C", 0.1667, 0.8333, 0.1843], ["C", 0.0, 0.0, 0.1843], ["C", 0.1667, 0.3333, 0.1843], ["C", 0.3333, 0.6667, 0.1843], ["C", 0.3333, 0.1667, 0.1843], ["C", 0.5, 0.5, 0.1843], ["C", 0.6667, 0.8333, 0.1843], ["C", 0.5, 1.0, 0.1843], ["C", 0.6667, 0.3333, 0.1843], ["C", 0.8333, 0.6667, 0.1843], ["C", 0.8333, 0.1667, 0.1843], ["Si", 1.0, 0.5, 0.227], ["Si", 0.1667, 0.8333, 0.227], ["Si", 0.0, 0.0, 0.227], ["Si", 0.1667, 0.3333, 0.227], ["Si", 0.3333, 0.6667, 0.227], ["Si", 0.3333, 0.1667, 0.227], ["Si", 0.5, 0.5, 0.227], ["Si", 0.6667, 0.8333, 0.227], ["Si", 0.5, 1.0, 0.227], ["Si", 0.6667, 0.3333, 0.227], ["Si", 0.8333, 0.6667, 0.227], ["Si", 0.8333, 0.1667, 0.227], ["C", 0.1667, 0.6667, 0.2412], ["C", 0.3333, 0.0, 0.2412], ["C", 0.1667, 0.1667, 0.2412], ["C", 0.3333, 0.5, 0.2412], ["C", 0.5, 0.8333, 0.2412], ["C", 0.5, 0.3333, 0.2412], ["C", 0.6667, 0.6667, 0.2412], ["C", 0.8333, 0.0, 0.2412], ["C", 0.6667, 0.1667, 0.2412], ["C", 0.8333, 0.5, 0.2412], ["C", 0.0, 0.8333, 0.2412], ["C", 0.0, 0.3333, 0.2412], ["H", 0.1667, 0.6667, 0.2653], ["H", 0.3333, 0.0, 0.2653], ["H", 0.1667, 0.1667, 0.2653], ["H", 0.3333, 0.5, 0.2653], ["H", 0.5, 0.8333, 0.2653], ["H", 0.5, 0.3333, 0.2653], ["H", 0.6667, 0.6667, 0.2653], ["H", 0.8333, 0.0, 0.2653], ["H", 0.6667, 0.1667, 0.2653], ["H", 0.8333, 0.5, 0.2653], ["H", 0.0, 0.8333, 0.2653], ["H", 0.0, 0.3333, 0.2653], ["O", 0.1748, 0.3224, 0.6535], ["O", 0.0814, 0.1691, 0.7988], ["O", 0.9649, 0.9434, 0.7344], ["Y", 0.8153, 0.507, 0.9362], ["Y", 0.9724, 0.8388, 0.6874], ["Ta", 0.2405, 0.1964, 0.6842], ["O", 0.2326, 0.3456, 0.8472], ["O", 0.8149, 0.4019, 0.8392], ["O", 0.7915, 0.6593, 0.8333], ["O", 0.1962, 0.0238, 0.7037], ["O", 0.6779, 0.9459, 0.8987], ["O", 0.5113, 0.1271, 0.7351], ["O", 0.3179, 0.9332, 0.7772], ["O", 0.2501, 0.4857, 0.9062], ["O", 0.5336, 0.5015, 0.748], ["O", 0.0042, 0.0136, 0.9621], ["Y", 0.5341, 0.8174, 0.6848], ["Ta", 0.607, 0.5404, 0.867], ["O", 0.662, 0.3363, 0.9628], ["O", 0.3022, 0.6584, 0.9602], ["O", 0.9627, 0.3526, 0.9081], ["Ta", 0.4523, 0.6082, 0.7669], ["O", 0.835, 0.6713, 0.9632], ["Ta", 0.7697, 0.8909, 0.7359], ["O", 0.3006, 0.1146, 0.8282], ["Ta", 0.6377, 0.2707, 0.8275], ["Y", 0.6407, 0.5154, 0.6857], ["O", 0.1643, 0.5163, 0.7023], ["Ta", 0.1866, 0.6953, 0.6845], ["O", 0.11, 0.8214, 0.8487], ["Y", 0.6688, 0.1922, 0.6929], ["O", 0.3399, 0.1761, 0.6514], ["O", 0.065, 0.6261, 0.9125], ["O", 0.3648, 0.9004, 0.9101], ["Y", 0.5382, 0.9691, 0.7654], ["O", 0.3311, 0.2279, 0.7702], ["Y", 0.6269, 0.9459, 0.8519], ["O", 0.1198, 0.5152, 0.8565], ["O", 0.289, 0.098, 0.9103], ["Y", 0.0499, 0.5044, 0.7475], ["O", 0.6897, 0.3961, 0.7204], ["O", 0.3619, 0.8429, 0.8374], ["Ta", 0.0681, 0.3236, 0.8749], ["O", 0.3952, 0.474, 0.8024], ["O", 0.8317, 0.6617, 0.6553], ["Ta", 0.8915, 0.165, 0.8018], ["Ta", 0.2048, 0.8217, 0.8108], ["O", 0.684, 0.8366, 0.6525], ["O", 0.0438, 0.6855, 0.7126], ["Ta", 0.1267, 0.5121, 0.9331], ["O", 0.7118, 0.0058, 0.7119], ["O", 0.3396, 0.1644, 0.9646], ["O", 0.5316, 0.0078, 0.6575], ["O", 0.5413, 0.3806, 0.8394], ["Y", 0.9721, 0.5994, 0.865], ["O", 0.6658, 0.3414, 0.6567], ["O", 0.7377, 0.7549, 0.7736], ["O", 0.7909, 0.0301, 0.769], ["O", 0.4709, 0.4832, 0.9612], ["O", 0.3336, 0.6866, 0.6542], ["O", 0.4751, 0.7548, 0.7961], ["O", 0.8288, 0.1704, 0.9633], ["O", 0.859, 0.2015, 0.6563], ["Y", 0.3094, 0.3181, 0.93], ["Y", 0.3238, 0.0063, 0.8697], ["O", 0.4818, 0.4368, 0.8963], ["O", 0.5578, 0.1255, 0.8586], ["O", 0.0334, 0.019, 0.6553], ["Ta", 0.8551, 0.8108, 0.8073], ["O", 0.0306, 0.5007, 0.6548], ["O", 0.5443, 0.6799, 0.8583], ["O", 0.4832, 0.9921, 0.9625], ["Ta", 0.0256, 0.334, 0.6829], ["Ta", 0.5319, 0.3151, 0.7474], ["O", 0.6771, 0.1104, 0.8094], ["O", 0.8156, 0.9444, 0.8258], ["O", 0.1531, 0.3539, 0.961], ["O", 0.0937, 0.2266, 0.7047], ["O", 0.5421, 0.7784, 0.7396], ["Y", 0.5061, 0.8196, 0.9313], ["O", 0.4072, 0.3068, 0.707], ["O", 0.0807, 0.1878, 0.9002], ["O", 0.3432, 0.8196, 0.7065], ["Y", 0.1851, 0.0123, 0.7529], ["O", 0.7333, 0.7467, 0.7058], ["O", 0.0469, 0.8672, 0.7927], ["Y", 0.8797, 0.061, 0.9314], ["O", 0.4926, 0.5077, 0.6536], ["O", 0.1508, 0.8141, 0.6551], ["Ta", 0.3192, 0.9946, 0.9419], ["O", 0.1667, 0.847, 0.9633], ["O", 0.7732, 0.5711, 0.8896], ["Ta", 0.2771, 0.2632, 0.8122], ["O", 0.6148, 0.3104, 0.7852], ["O", 0.9476, 0.3329, 0.7822], ["O", 0.2651, 0.5353, 0.756], ["O", 0.9212, 0.2081, 0.846], ["O", 0.1236, 0.6393, 0.7966], ["Y", 0.3311, 0.5994, 0.8345], ["O", 0.8966, 0.324, 0.7128], ["O", 0.9889, 0.494, 0.9651], ["O", 0.6748, 0.8551, 0.9615]]}, "structure_after_r2scan": {"lattice_angstrom": [[9.228, 5.328, 0.0], [-9.228, 5.328, 0.0], [0.0, 0.0, 44.375]], "sites_fractional": [["Si", 0.0059, 0.5005, 0.6177], ["Si", 0.1676, 0.8316, 0.6177], ["Si", 0.0082, 0.0058, 0.6178], ["Si", 0.1723, 0.3332, 0.6163], ["Si", 0.3349, 0.6687, 0.6168], ["Si", 0.3386, 0.1699, 0.6155], ["Si", 0.5032, 0.5064, 0.6184], ["Si", 0.676, 0.8372, 0.617], ["Si", 0.5055, 0.9987, 0.6196], ["Si", 0.6688, 0.3308, 0.6187], ["Si", 0.8335, 0.662, 0.6177], ["Si", 0.8379, 0.1696, 0.6175], ["C", 0.1687, 0.6676, 0.6031], ["C", 0.3368, 0.9992, 0.6047], ["C", 0.1717, 0.1685, 0.6021], ["C", 0.3359, 0.5022, 0.6036], ["C", 0.5042, 0.8334, 0.6038], ["C", 0.5059, 0.3385, 0.6039], ["C", 0.6707, 0.6676, 0.6032], ["C", 0.8407, 0.0053, 0.6036], ["C", 0.6693, 0.1661, 0.6041], ["C", 0.8368, 0.4973, 0.6042], ["C", 0.0013, 0.8333, 0.6045], ["C", 0.0047, 0.3344, 0.6034], ["Si", 0.1667, 0.6667, 0.5606], ["Si", 0.3339, 0.9993, 0.5613], ["Si", 0.167, 0.1668, 0.5602], ["Si", 0.334, 0.5004, 0.5608], ["Si", 0.5006, 0.8334, 0.5611], ["Si", 0.5016, 0.335, 0.5611], ["Si", 0.6671, 0.6664, 0.5609], ["Si", 0.8347, 0.0012, 0.5609], ["Si", 0.6669, 0.1663, 0.5612], ["Si", 0.8337, 0.4991, 0.5612], ["Si", 0.9999, 0.8332, 0.5612], ["Si", 0.0005, 0.3334, 0.5607], ["C", 0.1667, 0.5, 0.5468], ["C", 0.3333, 0.8333, 0.5468], ["C", 0.1667, 1.0, 0.5468], ["C", 0.3333, 0.3333, 0.5468], ["C", 0.5, 0.6667, 0.5468], ["C", 0.5, 0.1667, 0.5468], ["C", 0.6667, 0.5, 0.5468], ["C", 0.8333, 0.8333, 0.5468], ["C", 0.6667, 1.0, 0.5468], ["C", 0.8333, 0.3333, 0.5468], ["C", 0.0, 0.6667, 0.5468], ["C", 0.0, 0.1667, 0.5468], ["Si", 0.1667, 0.5, 0.5041], ["Si", 0.3333, 0.8333, 0.5041], ["Si", 0.1667, 1.0, 0.5041], ["Si", 0.3333, 0.3333, 0.5041], ["Si", 0.5, 0.6667, 0.5041], ["Si", 0.5, 0.1667, 0.5041], ["Si", 0.6667, 0.5, 0.5041], ["Si", 0.8333, 0.8333, 0.5041], ["Si", 0.6667, 1.0, 0.5041], ["Si", 0.8333, 0.3333, 0.5041], ["Si", 0.0, 0.6667, 0.5041], ["Si", 0.0, 0.1667, 0.5041], ["C", 0.1667, 0.6667, 0.4899], ["C", 0.3333, 0.0, 0.4899], ["C", 0.1667, 0.1667, 0.4899], ["C", 0.3333, 0.5, 0.4899], ["C", 0.5, 0.8333, 0.4899], ["C", 0.5, 0.3333, 0.4899], ["C", 0.6667, 0.6667, 0.4899], ["C", 0.8333, 0.0, 0.4899], ["C", 0.6667, 0.1667, 0.4899], ["C", 0.8333, 0.5, 0.4899], ["C", 0.0, 0.8333, 0.4899], ["C", 0.0, 0.3333, 0.4899], ["Si", 0.1667, 0.6667, 0.4473], ["Si", 0.3333, 0.0, 0.4473], ["Si", 0.1667, 0.1667, 0.4473], ["Si", 0.3333, 0.5, 0.4473], ["Si", 0.5, 0.8333, 0.4473], ["Si", 0.5, 0.3333, 0.4473], ["Si", 0.6667, 0.6667, 0.4473], ["Si", 0.8333, 0.0, 0.4473], ["Si", 0.6667, 0.1667, 0.4473], ["Si", 0.8333, 0.5, 0.4473], ["Si", 0.0, 0.8333, 0.4473], ["Si", 0.0, 0.3333, 0.4473], ["C", 1.0, 0.5, 0.4333], ["C", 0.1667, 0.8333, 0.4333], ["C", 0.0, 0.0, 0.4333], ["C", 0.1667, 0.3333, 0.4333], ["C", 0.3333, 0.6667, 0.4333], ["C", 0.3333, 0.1667, 0.4333], ["C", 0.5, 0.5, 0.4333], ["C", 0.6667, 0.8333, 0.4333], ["C", 0.5, 1.0, 0.4333], ["C", 0.6667, 0.3333, 0.4333], ["C", 0.8333, 0.6667, 0.4333], ["C", 0.8333, 0.1667, 0.4333], ["Si", 1.0, 0.5, 0.3906], ["Si", 0.1667, 0.8333, 0.3906], ["Si", 0.0, 0.0, 0.3906], ["Si", 0.1667, 0.3333, 0.3906], ["Si", 0.3333, 0.6667, 0.3906], ["Si", 0.3333, 0.1667, 0.3906], ["Si", 0.5, 0.5, 0.3906], ["Si", 0.6667, 0.8333, 0.3906], ["Si", 0.5, 1.0, 0.3906], ["Si", 0.6667, 0.3333, 0.3906], ["Si", 0.8333, 0.6667, 0.3906], ["Si", 0.8333, 0.1667, 0.3906], ["C", 0.1667, 0.6667, 0.3764], ["C", 0.3333, 0.0, 0.3764], ["C", 0.1667, 0.1667, 0.3764], ["C", 0.3333, 0.5, 0.3764], ["C", 0.5, 0.8333, 0.3764], ["C", 0.5, 0.3333, 0.3764], ["C", 0.6667, 0.6667, 0.3764], ["C", 0.8333, 0.0, 0.3764], ["C", 0.6667, 0.1667, 0.3764], ["C", 0.8333, 0.5, 0.3764], ["C", 0.0, 0.8333, 0.3764], ["C", 0.0, 0.3333, 0.3764], ["H", 0.1667, 0.6667, 0.3523], ["H", 0.3333, 0.0, 0.3523], ["H", 0.1667, 0.1667, 0.3523], ["H", 0.3333, 0.5, 0.3523], ["H", 0.5, 0.8333, 0.3523], ["H", 0.5, 0.3333, 0.3523], ["H", 0.6667, 0.6667, 0.3523], ["H", 0.8333, 0.0, 0.3523], ["H", 0.6667, 0.1667, 0.3523], ["H", 0.8333, 0.5, 0.3523], ["H", 0.0, 0.8333, 0.3523], ["H", 0.0, 0.3333, 0.3523], ["Si", 0.9932, 0.4963, 0.0022], ["Si", 0.1605, 0.8315, 0.0016], ["Si", 0.9969, 0.9997, 0.999], ["Si", 0.1603, 0.3335, 0.9992], ["Si", 0.3218, 0.6613, 0.9997], ["Si", 0.3317, 0.1648, 0.0013], ["Si", 0.4929, 0.499, 0.9973], ["Si", 0.6647, 0.8329, 0.9994], ["Si", 0.4993, 0.0003, 0.0014], ["Si", 0.662, 0.3322, 0.9991], ["Si", 0.8296, 0.6681, 0.9997], ["Si", 0.8285, 0.1648, 0.9996], ["C", 0.1606, 0.6652, 0.0146], ["C", 0.3303, 0.9976, 0.0149], ["C", 0.1646, 0.1678, 0.0131], ["C", 0.3279, 0.4988, 0.0135], ["C", 0.4943, 0.8295, 0.013], ["C", 0.4964, 0.3341, 0.0134], ["C", 0.6609, 0.6645, 0.0131], ["C", 0.8301, 0.9987, 0.0141], ["C", 0.6637, 0.1668, 0.0142], ["C", 0.8287, 0.4996, 0.0142], ["C", 0.9966, 0.8338, 0.0143], ["C", 0.9956, 0.3309, 0.0145], ["Si", 0.1657, 0.6664, 0.0571], ["Si", 0.3329, 0.9997, 0.0572], ["Si", 0.1662, 0.1673, 0.0562], ["Si", 0.3325, 0.4996, 0.0562], ["Si", 0.499, 0.8321, 0.0563], ["Si", 0.4997, 0.3341, 0.0562], ["Si", 0.6653, 0.6659, 0.056], ["Si", 0.8328, 0.9995, 0.0564], ["Si", 0.6664, 0.1669, 0.0566], ["Si", 0.8321, 0.4998, 0.0566], ["Si", 0.9991, 0.8334, 0.0567], ["Si", 0.9993, 0.3324, 0.0568], ["C", 0.1667, 0.5, 0.0708], ["C", 0.3333, 0.8333, 0.0708], ["C", 0.1667, 1.0, 0.0708], ["C", 0.3333, 0.3333, 0.0708], ["C", 0.5, 0.6667, 0.0708], ["C", 0.5, 0.1667, 0.0708], ["C", 0.6667, 0.5, 0.0708], ["C", 0.8333, 0.8333, 0.0708], ["C", 0.6667, 1.0, 0.0708], ["C", 0.8333, 0.3333, 0.0708], ["C", 0.0, 0.6667, 0.0708], ["C", 0.0, 0.1667, 0.0708], ["Si", 0.1667, 0.5, 0.1135], ["Si", 0.3333, 0.8333, 0.1135], ["Si", 0.1667, 1.0, 0.1135], ["Si", 0.3333, 0.3333, 0.1135], ["Si", 0.5, 0.6667, 0.1135], ["Si", 0.5, 0.1667, 0.1135], ["Si", 0.6667, 0.5, 0.1135], ["Si", 0.8333, 0.8333, 0.1135], ["Si", 0.6667, 1.0, 0.1135], ["Si", 0.8333, 0.3333, 0.1135], ["Si", 0.0, 0.6667, 0.1135], ["Si", 0.0, 0.1667, 0.1135], ["C", 0.1667, 0.6667, 0.1277], ["C", 0.3333, 0.0, 0.1277], ["C", 0.1667, 0.1667, 0.1277], ["C", 0.3333, 0.5, 0.1277], ["C", 0.5, 0.8333, 0.1277], ["C", 0.5, 0.3333, 0.1277], ["C", 0.6667, 0.6667, 0.1277], ["C", 0.8333, 0.0, 0.1277], ["C", 0.6667, 0.1667, 0.1277], ["C", 0.8333, 0.5, 0.1277], ["C", 0.0, 0.8333, 0.1277], ["C", 0.0, 0.3333, 0.1277], ["Si", 0.1667, 0.6667, 0.1702], ["Si", 0.3333, 0.0, 0.1702], ["Si", 0.1667, 0.1667, 0.1702], ["Si", 0.3333, 0.5, 0.1702], ["Si", 0.5, 0.8333, 0.1702], ["Si", 0.5, 0.3333, 0.1702], ["Si", 0.6667, 0.6667, 0.1702], ["Si", 0.8333, 0.0, 0.1702], ["Si", 0.6667, 0.1667, 0.1702], ["Si", 0.8333, 0.5, 0.1702], ["Si", 0.0, 0.8333, 0.1702], ["Si", 0.0, 0.3333, 0.1702], ["C", 1.0, 0.5, 0.1843], ["C", 0.1667, 0.8333, 0.1843], ["C", 0.0, 0.0, 0.1843], ["C", 0.1667, 0.3333, 0.1843], ["C", 0.3333, 0.6667, 0.1843], ["C", 0.3333, 0.1667, 0.1843], ["C", 0.5, 0.5, 0.1843], ["C", 0.6667, 0.8333, 0.1843], ["C", 0.5, 1.0, 0.1843], ["C", 0.6667, 0.3333, 0.1843], ["C", 0.8333, 0.6667, 0.1843], ["C", 0.8333, 0.1667, 0.1843], ["Si", 1.0, 0.5, 0.227], ["Si", 0.1667, 0.8333, 0.227], ["Si", 0.0, 0.0, 0.227], ["Si", 0.1667, 0.3333, 0.227], ["Si", 0.3333, 0.6667, 0.227], ["Si", 0.3333, 0.1667, 0.227], ["Si", 0.5, 0.5, 0.227], ["Si", 0.6667, 0.8333, 0.227], ["Si", 0.5, 1.0, 0.227], ["Si", 0.6667, 0.3333, 0.227], ["Si", 0.8333, 0.6667, 0.227], ["Si", 0.8333, 0.1667, 0.227], ["C", 0.1667, 0.6667, 0.2412], ["C", 0.3333, 0.0, 0.2412], ["C", 0.1667, 0.1667, 0.2412], ["C", 0.3333, 0.5, 0.2412], ["C", 0.5, 0.8333, 0.2412], ["C", 0.5, 0.3333, 0.2412], ["C", 0.6667, 0.6667, 0.2412], ["C", 0.8333, 0.0, 0.2412], ["C", 0.6667, 0.1667, 0.2412], ["C", 0.8333, 0.5, 0.2412], ["C", 0.0, 0.8333, 0.2412], ["C", 0.0, 0.3333, 0.2412], ["H", 0.1667, 0.6667, 0.2653], ["H", 0.3333, 0.0, 0.2653], ["H", 0.1667, 0.1667, 0.2653], ["H", 0.3333, 0.5, 0.2653], ["H", 0.5, 0.8333, 0.2653], ["H", 0.5, 0.3333, 0.2653], ["H", 0.6667, 0.6667, 0.2653], ["H", 0.8333, 0.0, 0.2653], ["H", 0.6667, 0.1667, 0.2653], ["H", 0.8333, 0.5, 0.2653], ["H", 0.0, 0.8333, 0.2653], ["H", 0.0, 0.3333, 0.2653], ["O", 0.1714, 0.3239, 0.6539], ["O", 0.0535, 0.0893, 0.8008], ["O", 0.9546, 0.9154, 0.7327], ["Y", 0.8213, 0.5093, 0.937], ["Y", 0.967, 0.8339, 0.6834], ["Ta", 0.2368, 0.1969, 0.685], ["O", 0.211, 0.2767, 0.847], ["O", 0.7932, 0.3319, 0.842], ["O", 0.7796, 0.594, 0.8297], ["O", 0.19, 0.0215, 0.7019], ["O", 0.6616, 0.884, 0.8997], ["O", 0.4768, 0.0706, 0.7318], ["O", 0.3068, 0.8685, 0.7754], ["O", 0.2855, 0.5088, 0.9107], ["O", 0.5402, 0.447, 0.7569], ["O", 0.9975, 0.0035, 0.9626], ["Y", 0.5253, 0.7396, 0.6833], ["Ta", 0.5989, 0.489, 0.8655], ["O", 0.6651, 0.338, 0.9627], ["O", 0.2957, 0.6475, 0.9621], ["O", 0.9772, 0.3188, 0.9081], ["Ta", 0.4261, 0.5351, 0.7662], ["O", 0.8339, 0.672, 0.9633], ["Ta", 0.7573, 0.8382, 0.7366], ["O", 0.2919, 0.0524, 0.8271], ["Ta", 0.616, 0.2038, 0.8291], ["Y", 0.6403, 0.4771, 0.6851], ["O", 0.1373, 0.5078, 0.7046], ["Ta", 0.1905, 0.692, 0.6858], ["O", 0.0935, 0.7638, 0.8466], ["Y", 0.6512, 0.1458, 0.691], ["O", 0.3405, 0.183, 0.6519], ["O", 0.0485, 0.5884, 0.9102], ["O", 0.3564, 0.8554, 0.9126], ["Y", 0.501, 0.8912, 0.7534], ["O", 0.3082, 0.1596, 0.7688], ["Y", 0.6131, 0.8866, 0.8542], ["O", 0.1073, 0.4524, 0.8565], ["O", 0.3039, 0.0725, 0.9089], ["Y", 0.0353, 0.4326, 0.7522], ["O", 0.6657, 0.3403, 0.72], ["O", 0.346, 0.7781, 0.8378], ["Ta", 0.0505, 0.2588, 0.8729], ["O", 0.3611, 0.4006, 0.8021], ["O", 0.8282, 0.6461, 0.6546], ["Ta", 0.8607, 0.0873, 0.8033], ["Ta", 0.1983, 0.7654, 0.81], ["O", 0.6928, 0.8455, 0.653], ["O", 0.0728, 0.7289, 0.7129], ["Ta", 0.1217, 0.4841, 0.9328], ["O", 0.6756, 0.9427, 0.714], ["O", 0.3343, 0.1497, 0.9639], ["O", 0.5176, 0.9968, 0.6561], ["O", 0.5279, 0.3224, 0.84], ["Y", 0.9584, 0.5399, 0.8638], ["O", 0.6646, 0.3229, 0.656], ["O", 0.7476, 0.7119, 0.7717], ["O", 0.754, 0.965, 0.7696], ["O", 0.4735, 0.4954, 0.9604], ["O", 0.3267, 0.6736, 0.6543], ["O", 0.4436, 0.6786, 0.7934], ["O", 0.8274, 0.1623, 0.9633], ["O", 0.8515, 0.1911, 0.6555], ["Y", 0.3083, 0.2961, 0.9312], ["Y", 0.3035, 0.9425, 0.8717], ["O", 0.477, 0.401, 0.8962], ["O", 0.5345, 0.0623, 0.8601], ["O", 0.0309, 0.0201, 0.6545], ["Ta", 0.8554, 0.7557, 0.8066], ["O", 0.0268, 0.4991, 0.6554], ["O", 0.5362, 0.6263, 0.8556], ["O", 0.4928, 0.999, 0.9637], ["Ta", 0.0137, 0.326, 0.6819], ["Ta", 0.5153, 0.2581, 0.7491], ["O", 0.6677, 0.0529, 0.8138], ["O", 0.7985, 0.8777, 0.8248], ["O", 0.1541, 0.3434, 0.9613], ["O", 0.0886, 0.2259, 0.7045], ["O", 0.5231, 0.6949, 0.7371], ["Y", 0.485, 0.7256, 0.9309], ["O", 0.4029, 0.3063, 0.7079], ["O", 0.0902, 0.1597, 0.9024], ["O", 0.3575, 0.7901, 0.7087], ["Y", 0.1749, 0.9367, 0.7469], ["O", 0.7274, 0.7065, 0.704], ["O", 0.0432, 0.8088, 0.79], ["Y", 0.8534, 0.0264, 0.934], ["O", 0.5034, 0.5236, 0.6556], ["O", 0.1539, 0.8095, 0.6553], ["Ta", 0.3291, 0.9732, 0.9419], ["O", 0.1682, 0.8382, 0.9637], ["O", 0.7683, 0.5345, 0.8879], ["Ta", 0.2512, 0.1897, 0.8108], ["O", 0.595, 0.2351, 0.7854], ["O", 0.936, 0.2626, 0.7848], ["O", 0.24, 0.4483, 0.7529], ["O", 0.8948, 0.1284, 0.849], ["O", 0.113, 0.5787, 0.7968], ["Y", 0.3166, 0.5373, 0.8345], ["O", 0.8804, 0.2876, 0.713], ["O", 0.9942, 0.4921, 0.9648], ["O", 0.6636, 0.8387, 0.9621]]}, "definitions": "The barrier for holes is the channel's valence edge less the insulator's, and that for electrons is the insulator's conduction edge less the channel's. By our own rule, the glass's valence edge passes over one filled level for every 20 anions, which in oxides usually puts it 0.2 to 0.7 eV under the highest, and with nitrogen can put it further. Its conduction edge passes over up to as many empty levels that are spread over fewer than ten atoms.", "run_times": ["r²SCAN and HSE06 on the channel's crystal (8 atoms): 8 s on 16 vCPUs (Intel Xeon).", "melt, quench and vibrations of the glass with PET-MAD, 6 runs (96 atoms): 1,339 to 1,531 s each on 4 vCPUs (AMD EPYC).", "r²SCAN relaxation of the glass in the DFT code, 6 runs (96 atoms): 94 to 526 s each on 16 vCPUs (AMD EPYC, Intel Xeon).", "levels of the glass in the DFT code, once with HSE06 and twice with dielectric-dependent PBE0, 6 runs (96 atoms): 187 to 313 s each on 16 vCPUs (AMD EPYC, Intel Xeon).", "melt and quench of the insulator on the channel with PET-MAD, 10 runs (270 atoms): 645 to 1,367 s each on 16 vCPUs (AMD EPYC, Intel Xeon).", "r²SCAN relaxation of the stack in the DFT code, 10 runs (366 atoms): 173 to 616 s each on 16 vCPUs (AMD EPYC, Intel Xeon)."]}